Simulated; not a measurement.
{"formula": "Ca2Rh3CuAs4", "space_group": "P-4m2", "property": "plasma frequency and Fermi velocity", "method": {"name": "r²SCAN", "program": "The DFT code and BoltzTraP2 26.3.1", "known_error": "In our tests on 28 metals, its plasma frequencies missed the measured ones by 13% in the median and were mostly too high, most of all in the magnets Fe and FeSn, at 1.7 and 2.6 times the measured."}, "notes": ["BoltzTraP2 interpolated the bands from 288 irreducible k-points. The sums over the Fermi surface are at 300 K, without spin–orbit coupling. The plasma frequency is Drude's, unscreened. All electrons are taken to have one mean free path λ, which isn't calculated. Correlations that make electrons heavier are left out."], "values": {"plasma_frequency_eV": 4.3, "rms_fermi_velocity_1e5_m_per_s": 4.76, "resistivity_times_mean_free_path_1e-16_ohm_m2": 13.4, "lowest_plasma_frequency_eV": 2.86, "highest_plasma_frequency_eV": 4.86, "resistivity_times_mean_free_path_along_best_axis_1e-16_ohm_m2": 10.7, "resistivity_times_mean_free_path_along_worst_axis_1e-16_ohm_m2": 27.4}, "structure": {"cell": {"a": 4.295, "c": 9.769}, "sites": [["Ca", "2g", 0, 0.5, 0.252], ["Rh", "1a", 0, 0, 0], ["Rh", "2g", 0, 0.5, 0.6181], ["Cu", "1b", 0.5, 0.5, 0], ["As", "1c", 0.5, 0.5, 0.5], ["As", "1d", 0, 0, 0.5], ["As", "2g", 0, 0.5, 0.868]], "relaxed_in": "r²SCAN", "starting_structure": "a calculated one from the Alexandria database"}, "ground_state": {"method": "r²SCAN", "program": "dft", "energy_above_hull_meV_per_atom": 106, "magnetic_order": "none"}, "notes_on_the_results": {"notes": ["The plasma frequency is 4.86 eV in the ab plane and 2.86 along c, with a root mean square of 4.30. On their own k-mesh, these sums have 0.56 states per eV and atom at the Fermi level.", "The resistivity times λ is 10.7 × 10⁻¹⁶ Ω m² in the ab plane and 27.4 along c, with a harmonic mean of 13.4."]}, "run_times": {"this_property": ["r²SCAN single point with band energies (10 atoms, 256 k-points, bands at 50 k-points): 26 s on 4 vCPUs (AMD EPYC).", "r²SCAN single point with band energies, 4 runs (10 atoms, 256 k-points): from 15 s (bands at 126 k-points) to 32 s (bands at 320 k-points) on 16 vCPUs (AMD EPYC), summing to 1.7 min.", "BoltzTraP2, band interpolation and Boltzmann transport, 3 runs (10 atoms, 7 bands): from 4 s (50 irreducible k-points) to 5 s (288 irreducible k-points) on 4 vCPUs (AMD EPYC), summing to 14 s.", "Together these used 29 vCPU-minutes."]}}